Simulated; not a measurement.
{"formula": "Np2Mo3Si4", "space_group": "P2_1/c", "property": "plasma frequency and Fermi velocity", "method": {"name": "r²SCAN", "program": "The DFT code and BoltzTraP2 26.3.1", "known_error": "In our tests on 28 metals, its plasma frequencies missed the measured ones by 13% in the median and were mostly too high, most of all in the magnets Fe and FeSn, at 1.7 and 2.6 times the measured."}, "notes": ["BoltzTraP2 interpolated the bands from 1442 irreducible k-points. The sums over the Fermi surface are at 300 K, without spin–orbit coupling. The plasma frequency is Drude's, unscreened. All electrons are taken to have one mean free path λ, which isn't calculated. Correlations that make electrons heavier are left out.", "In reality an actinide's 5f bands are much changed by spin–orbit coupling and by correlation, which are left out, so these figures are only a rough guide wherever those bands reach the Fermi level.", "These are the figures of the magnetic order that is given, and can change much with that order.", "The remaining notes are on the crystal's structure and ground state.", "A partly filled 5f shell has several states in r²SCAN, and a calculation can end in one that is up to 0.1 eV per atom above the lowest, with another gap and another ranking of the magnetic orders. In our tests, r²SCAN's volumes for metals with moments on uranium, plutonium or americium ran from 6% too small to 15% too large.", "The ground state's moments on neptunium are the spins alone, without the orbital moments that spin–orbit coupling brings. The real moments on neptunium, and their order, may be quite different, and in many such metals they vanish.", "DFT can miss strong correlation in the 5f bands of neptunium, so the real states at the Fermi level may be quite different.", "r²SCAN can give a metal moments that are too large, or that the real one lacks, and can choose the wrong order."], "values": {"plasma_frequency_eV": 2.02, "rms_fermi_velocity_1e5_m_per_s": 2.18, "resistivity_times_mean_free_path_1e-16_ohm_m2": 28.7, "lowest_plasma_frequency_eV": 1.79, "highest_plasma_frequency_eV": 2.22, "resistivity_times_mean_free_path_along_best_axis_1e-16_ohm_m2": 24.7, "resistivity_times_mean_free_path_along_worst_axis_1e-16_ohm_m2": 35.2, "spin_polarisation_of_current_percent": 3}, "structure": {"cell": {"a": 6.901, "b": 6.919, "c": 6.794, "beta": 109.46}, "sites": [["Np", "4e", 0.3139, 0.1637, 0.4404], ["Mo", "2a", 0, 0, 0], ["Mo", "4e", 0.2506, 0.6671, 0.2472], ["Si", "4e", 0.0015, 0.6324, 0.8686], ["Si", "4e", 0.4082, 0.5447, 0.6241]], "relaxed_in": "r²SCAN", "starting_structure": "a calculated one from the Materials Project"}, "ground_state": {"method": "r²SCAN", "program": "dft", "energy_above_hull_meV_per_atom": 0, "magnetic_order": "ferrimagnetic"}, "notes_on_the_results": {"notes": ["The plasma frequency is 2.22 eV at 4° from the normal to the ab plane, 2.03 along b and 1.79 at 4° from a, with a root mean square of 2.02.", "The resistivity times λ is 24.7 × 10⁻¹⁶ Ω m² at 2° from the normal to the ab plane, 28.0 along b and 35.2 at 2° from a, with a harmonic mean of 28.7.", "The mean plasma frequency is 1.45 eV for the majority spin and 1.41 eV for the minority spin, which add in squares. In these sums the two spins have 0.29 and 0.27 states per eV and atom, with root-mean-square velocities of 2.18 and 2.18 × 10⁵ m/s. With one relaxation time, the current's spin polarisation is 3%, in favour of the majority spin."]}, "run_times": {"this_property": ["r²SCAN single point with band energies, 11 runs (18 atoms, 336 k-points, spin-polarised): from 4.5 min (bands at 266 k-points) to 6.9 min (bands at 320 k-points) on 16 vCPUs (AMD EPYC), summing to 64 min.", "BoltzTraP2, band interpolation and Boltzmann transport, 4 runs (18 atoms): from 4 s (16 bands, 75 irreducible k-points) to 16 s (18 bands, 1,442 irreducible k-points) on 4 vCPUs (AMD EPYC), summing to 33 s.", "Together these used 17 vCPU-hours."]}}